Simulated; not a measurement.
{"formula": "Fe2Rh3Pt4", "space_group": "C2/m", "property": "relaxed structure and formation energy", "method": {"name": "r²SCAN", "program": "dft", "known_error": "On magnetic metals in our tests, it missed measured formation enthalpies by 0.08 eV per atom and volumes by 2% on average. Its competing phases and elements may have used any of our builds. Put on one zero, their energies agreed within 0.13 meV per atom in nine of ten, but about one magnetic run in fifty ended in another state."}, "notes": ["A learned potential took the relaxation's first steps, and DFT finished it. No distortion of lower symmetry was looked for, except any that an order of spins or orbitals brings, so the crystal may be unstable against one.", "The values with spin–orbit coupling rest on a further run, with no atom moved and the spins started along c. All the others leave it out.", "The hull is built from a list of measured and predicted phases of these elements, in the same method. Most of those were relaxed by a learned potential and then loosely by DFT, which in a few left the potential's cell as it was.", "In our tests the cohesive energies of 22 transition metals missed by 0.4 eV per atom on average, and a compound carries its elements' errors in proportion.", "The states at the Fermi level are averaged over about 0.1 eV.", "A label such as Rh1 counts that element's sites, in the structure's order.", "The formation energy is relative to ferromagnetic bcc Fe, fcc Rh and fcc Pt.", "Our list of phases has no other structure of this formula, so none was compared.", "r²SCAN puts the magnetic metals Cr, Fe and Co too low in energy beside many of their compounds, so one that has been made can seem unstable, most of all where that element is among its competing phases. In our tests, the formation energies of CoSb, Co₂P, Zr₂Co, HfCo₂, FeGe, FeSi and Cr₃Si lay about 0.1 to 0.2 eV per atom above measured ones, but those of Pt's alloys with Cr or Fe (CrPt₃, FePt, FePt₃ and Fe₃Pt) lay about as far below.", "The magnetic orders were compared without spin–orbit coupling, which is strong on Rh, and can change which is lowest.", "r²SCAN can give a metal moments that are too large, or that the real one lacks, and can choose the wrong order."], "structure": {"cell": {"a": 8.606, "b": 3.86, "c": 8.144, "beta": 108.69}, "sites": [["Fe", "4i", 0.3328, 0, 0.7754], ["Rh", "2a", 0, 0, 0], ["Rh", "4i", 0.3324, 0, 0.4494], ["Pt", "4i", 0.0003, 0, 0.6701], ["Pt", "4i", 0.3336, 0, 0.1092]], "relaxed_in": "r²SCAN", "before_relaxation": {"source": "a calculated one from the Alexandria database", "space_group": "C2/m", "cell": {"a": 8.652, "b": 3.883, "c": 8.211, "beta": 108.53}, "sites": [["Fe", "4i", 0.3324, 0, 0.7751], ["Rh", "2a", 0, 0, 0], ["Rh", "4i", 0.3325, 0, 0.4501], ["Pt", "4i", 0.001, 0, 0.6705], ["Pt", "4i", 0.3337, 0, 0.1092]]}}, "values": {"formation_energy_eV_per_atom": -0.191, "energy_above_hull_meV_per_atom": 49, "cohesive_energy_eV_per_atom": 5.57, "band_gap_eV": 0.0, "states_at_fermi_level_per_eV_per_atom": 0.89, "unenhanced_sommerfeld_coefficient_mJ_per_K2_per_mol_of_atoms": 2.11, "density_g_per_cm3": 15.56, "volume_Å3_per_atom": 14.24, "magnetic_order": "antiferromagnetic", "kind_of_order_is_decided_in_this_method": true, "net_moment_μB_per_formula_unit": 0.0, "formation_energy_with_spin_orbit_eV_per_atom": -0.185, "band_gap_with_spin_orbit_eV": 0.0, "states_at_fermi_level_with_spin_orbit_per_eV_per_atom": 0.92, "dimensions_of_bonding": 3, "is_polar": false, "nearest_neighbours_Å": {"Fe–Rh": 2.65, "Rh–Pt": 2.69, "Pt–Pt": 2.71}, "neighbours": {"Fe": "5 Rh (1 at 2.65 and 4 at 2.73 Å) and 7 Pt (3 at 2.71, 2 at 2.72 and 2 at 2.74 Å) [cuboctahedron]", "Rh1": "8 Pt (2 at 2.69 and 6 at 2.72 Å) and 4 Fe at 2.73 Å [cuboctahedron]", "Rh2": "3 Fe (1 at 2.65 and 2 at 2.73 Å), 3 Rh (2 at 2.68 and 1 at 2.73 Å) and 6 Pt at 2.71 to 2.77 Å [cuboctahedron]", "Pt1": "6 Rh at 2.69 to 2.76 Å, 3 Fe at 2.71 Å and 3 Pt (2 at 2.71 and 1 at 2.77 Å) [cuboctahedron]", "Pt2": "4 Pt at 2.71 Å, 4 Fe (2 at 2.72 and 2 at 2.74 Å) and 4 Rh (3 at 2.72 and 1 at 2.77 Å) [cuboctahedron]"}, "shortest_distances_of_other_pairs_Å": {"Fe–Fe": 3.86}, "lowest_mixture_of_other_formulas": [{"formula": "FeRhPt2", "space_group": "P4/mmm", "share_of_atoms": 0.889, "formation_energy_eV_per_atom": -0.27, "structure_is_from": "OQMD"}, {"formula": "Rh", "share_of_atoms": 0.111}], "energy_above_that_mixture_meV_per_atom": 49}, "run_times": {"relaxation_and_ground_state": ["The learned potential PET-OMat, first guess at the structure, which DFT may not use (9 atoms): 8 s on 4 vCPUs (AMD EPYC).", "r²SCAN single point, 2 runs (9 atoms): 13 s (72 k-points, spin-polarised) and 15 s (400 k-points, light settings) on 4 vCPUs (AMD EPYC).", "r²SCAN single point, 18 runs (spin-polarised): from 8 s (9 atoms, 400 k-points, light settings) to 45 s (36 atoms, 100 k-points, light settings) on 16 vCPUs (AMD EPYC), summing to 7.2 min.", "r²SCAN relaxation, 3 runs (spin-polarised, 5 steps): from 11 s (9 atoms, 300 k-points) to 46 s (18 atoms, 168 k-points) on 16 vCPUs (AMD EPYC), summing to 84 s.", "r²SCAN single point (9 atoms, 400 k-points, spin-polarised, light settings): 39 s on 16 vCPUs (AMD EPYC).", "r²SCAN single point with band energies (18 atoms, 405 k-points, bands at 252 k-points, spin-polarised): 94 s on 16 vCPUs (AMD EPYC).", "r²SCAN single point with density of states (18 atoms, 96 k-points, 768-point k-mesh for the density of states, spin-polarised): 46 s on 16 vCPUs (AMD EPYC).", "r²SCAN+SOC single point with density of states (18 atoms, 96 k-points, 768-point k-mesh for the density of states): 3.3 min on 16 vCPUs (AMD EPYC).", "Together these used 4.0 vCPU-hours."]}}